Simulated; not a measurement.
{"formula": "FeIrAl2", "space_group": "Fm-3m", "property": "optical response and colour of a metal", "method": {"name": "r²SCAN", "program": "dft", "known_error": "In our tests on 21 metals, its reflectance near 633 nm missed the measured one by 4 percentage points in the median, but by 19 to 28 in copper, TiN and AuAl₂, and in an earlier test by 38 in VN."}, "notes": ["The spectrum is that of independent particles, without local fields or spin–orbit coupling. The free electrons' damping isn't calculated, but taken as 0.1 eV. The transitions between bands are smeared by 0.1 eV, and their lifetimes, which would smooth peaks and dips, are left out.", "A reflectance is a flat surface's at normal incidence, and the colour is that of its mirror reflection in daylight. They and ε are means over polarisations. The film is free-standing and has that mean ε, and the sunlight is AM1.5G. The sphere is far smaller than the wavelength, and a value for a range is a mean over photon energy. The dip is the lowest clear local minimum from 390 to 750 nm, and its place is only rough.", "These are the figures of the magnetic order that is given, and can change much with that order. The plasma energy and colour can be far off if the moments are false. Its magnetic order, with its orbitals, has less symmetry than the structure, and so adds to any difference between polarisations. Domains, or warmth, would average that part out.", "The lowest plasmon is taken as the first energy at which ε₁ rises through zero with an ε₂ under 2, or under 5 if that zero is sharp. The strongest peak of energy loss can lie far higher. Over 8 eV ε₁ often grazes zero, so the plasmon can be many eV wide, and another zero could have counted. Its energy hasn't been tested against measurement.", "The remaining notes are on the crystal's structure and ground state.", "r²SCAN puts the magnetic metals Cr, Fe and Co too low in energy beside many of their compounds, so one that has been made can seem unstable, most of all where that element is among its competing phases.", "r²SCAN can give a metal moments that are too large, or that the real one lacks, and can choose the wrong order."], "structure": {"cell": {"a": 5.88}, "sites": [["Fe", "4a", 0, 0, 0], ["Ir", "4b", 0.5, 0.5, 0.5], ["Al", "8c", 0.25, 0.25, 0.25]], "relaxed_in": "r²SCAN", "starting_structure": "a calculated one from the Open Quantum Materials Database"}, "values": {"unscreened_plasma_energy_of_free_electrons_eV": 3.99, "polarisation_of_plasmon_and_onset": "in the direction in which the crystal conducts best", "lowest_plasmon_eV": 22.83, "interband_onset_eV": null, "reflectance_percent": {"450 nm": 46, "550 nm": 56, "633 nm": 53, "650 nm": 53}, "permittivity_at_633_nm": {"ε1": -1.4, "ε2": 17}, "dip_in_reflectance": {"wavelength_nm": 490, "reflectance_percent": 40}, "interband_ε2": {"0.5 eV": 49, "0.75 eV": 29, "1 eV": 24, "1.25 eV": 25, "1.5 eV": 30, "2 eV": 17, "3 eV": 9.9, "5 eV": 6.4}, "plasmonic_quality_−ε1/ε2_at_633_nm": 0.08, "colour_CIELAB": {"L*": 77, "a*": 0, "b*": 9, "C*": 9}, "sunlight_absorbed_by_an_opaque_piece_percent": 44, "daylight_through_a_10_nm_film_percent": 30, "width_of_hyperbolic_range_eV": null, "absorption_of_a_small_sphere_in_water_um2_per_um3": {"400 to 700 nm": 19, "700 to 1350 nm": 5.5}, "mean_interband_ε2_from_800_to_2500_nm": 29}, "ground_state": {"method": "r²SCAN", "program": "dft", "energy_above_hull_meV_per_atom": 40, "magnetic_order": "antiferromagnetic"}, "notes_on_the_results": {"notes": ["The free electrons' plasma energy is 3.99 eV (4.5 at 45° from b, 4.5 at 35° from a and 2.7 at 55° from b). The plasmon is given for light polarised in the direction in which the crystal conducts best. That polarisation's ε₁ first rises through zero at 1.26 eV, but with an ε₂ of 23 that is too damped to count as a plasmon. The lowest zero that is sharp, or has little loss, is the plasmon at 22.83 eV.", "Up to 8 eV, the mean ε₂ of the transitions between bands has a local peak of 8.8 at 6.8 eV. For light polarised in the direction in which the crystal conducts best, the ε₂ of the transitions between bands is already over 1 at 0.3 eV, the lowest energy that is looked at, so no onset is given. A clear window, in which it stays under 1 just above the plasmon, is looked for only where the plasmon lies under 5 eV.", "At 633 nm, by axis, ε is −8.0 + 19i at 55° from a, 1.9 + 16i at 45° from b and 1.9 + 16i at 35° from a. Depending on the polarisation, the reflectance runs from 48 to 62%, a contrast of 14 points.", "Between 0.5 and 5 eV, a small sphere of it in water absorbs with its most prominent peak at 2.42 eV, where its cross-section for each volume is 24 μm² per μm³ and ε is −1.7 + 8.7i for the polarisation that absorbs most. By 5 eV that cross-section has risen further, to 46. The sphere's plasmon needs ε₁ near −3.5 and a small ε₂.", "From 0.79 eV to 1.25 eV, ε₁ is negative for one polarisation and positive for another, and that is the widest of several such stretches. But to count as hyperbolic it has to be larger in size than ε₂ in both, and no such range is 0.05 eV wide. Within that stretch it comes nearest at 0.94 eV, where ε is −11 + 25i at 45° from c and 12 + 28i at 55° from b.", "The order of its spins splits polarisations that the structure makes alike, so its contrast between polarisations and any hyperbolic range may owe something to that order, and aren't given as values."]}, "run_times": {"this_property": ["r²SCAN single point with independent-particle optics (8 atoms, 864 k-points, 93 bands, k·p interpolation between the k-points, spin-polarised): 1.8 min on 4 vCPUs (AMD EPYC)."]}}